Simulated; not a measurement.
{"formula": "Mn5B6", "space_group": "Cmmm", "property": "relaxed structure and formation energy", "method": {"name": "r²SCAN", "program": "dft", "known_error": "On magnetic metals in our tests, it missed measured formation enthalpies by 0.08 eV per atom and volumes by 2% on average. Its competing phases and elements may have used one too. Put on one zero, their energies agreed within 0.13 meV per atom in nine of ten, but about one magnetic run in fifty ended in another state."}, "notes": ["A learned potential took the relaxation's first steps, and DFT finished it. No distortion of lower symmetry was looked for, except any that an order of spins or orbitals brings, so the crystal may be unstable against one.", "The hull is built from a list of measured and predicted phases of these elements, in the same method. Most of those were relaxed by a learned potential and then loosely by DFT, which in a few left the potential's cell as it was.", "In our tests the cohesive energies of 22 transition metals missed by 0.4 eV per atom on average, and a compound carries its elements' errors in proportion.", "The states at the Fermi level are averaged over about 0.1 eV.", "A label such as Mn1 counts that element's sites, in the structure's order.", "The formation energy is relative to antiferromagnetic δ-Mn (lower in r²SCAN than its usual form) and α-rhombohedral B.", "Our list of phases has no other structure of this formula, so none was compared.", "r²SCAN can give a metal moments that are too large, or that the real one lacks, and can choose the wrong order."], "structure": {"cell": {"a": 2.944, "b": 20.538, "c": 2.99}, "sites": [["Mn", "2a", 0, 0, 0], ["Mn", "4i", 0, 0.3827, 0], ["Mn", "4j", 0, 0.1957, 0.5], ["B", "4i", 0, 0.2751, 0], ["B", "4j", 0, 0.0889, 0.5], ["B", "4j", 0, 0.4582, 0.5]], "relaxed_in": "r²SCAN", "before_relaxation": {"source": "a calculated one, made by putting other elements into a structure from the Materials Project or the Crystallography Open Database and relaxing it with the learned potential PET-OMat", "space_group": "Cmmm", "cell": {"a": 2.944, "b": 20.271, "c": 2.97}, "sites": [["Mn", "2a", 0, 0, 0], ["Mn", "4i", 0, 0.385, 0], ["Mn", "4j", 0, 0.1966, 0.5], ["B", "4i", 0, 0.2758, 0], ["B", "4j", 0, 0.09, 0.5], ["B", "4j", 0, 0.4578, 0.5]]}}, "values": {"formation_energy_eV_per_atom": -0.416, "energy_above_hull_meV_per_atom": 17, "cohesive_energy_eV_per_atom": 5.26, "band_gap_eV": 0.0, "states_at_fermi_level_per_eV_per_atom": 0.29, "unenhanced_sommerfeld_coefficient_mJ_per_K2_per_mol_of_atoms": 0.69, "density_g_per_cm3": 6.24, "volume_Å3_per_atom": 8.22, "magnetic_order": "ferromagnetic", "kind_of_order_is_decided_in_this_method": true, "net_moment_μB_per_formula_unit": 11.3, "dimensions_of_bonding": 3, "is_polar": false, "nearest_neighbours_Å": {"B–B": 1.72, "Mn–B": 2.15}, "neighbours": {"Mn1": "12 B (8 at 2.27 and 4 at 2.36 Å) and 8 Mn (4 at 2.82, 2 at 2.94 and 2 at 2.99 Å)", "Mn2": "7 B (2 at 2.15, 4 at 2.18 and 1 at 2.21 Å) and 10 Mn at 2.65 to 2.99 Å", "Mn3": "7 B (4 at 2.18, 1 at 2.19 and 2 at 2.21 Å) and 10 Mn at 2.65 to 2.99 Å", "B1": "2 B at 1.80 Å (110° apart) and 7 Mn (4 at 2.18 and 3 at 2.21 Å)", "B2": "2 B at 1.76 Å (113° apart) and 7 Mn (4 at 2.18, 1 at 2.19 and 2 at 2.36 Å)", "B3": "3 B (1 at 1.72 and 2 at 1.76 Å) and 6 Mn (2 at 2.15 and 4 at 2.27 Å)"}, "lowest_mixture_of_other_formulas": [{"formula": "MnB", "space_group": "Pnma", "share_of_atoms": 0.849, "formation_energy_eV_per_atom": -0.468, "structure_is_from": "the Materials Project"}, {"formula": "MnB4", "space_group": "Pnnm", "share_of_atoms": 0.151, "formation_energy_eV_per_atom": -0.236, "structure_is_from": "the Materials Project"}], "energy_above_that_mixture_meV_per_atom": 17}, "notes_on_the_results": {"notes": ["The relaxed crystal is itself among the listed phases, one built by analogy with a form of V₅B₆.", "Its electrons could fill whole bands, but these overlap the next by at least 1.81 eV."]}, "run_times": {"relaxation_and_ground_state": ["The learned potential PET-OMat, first guess at the structure, which DFT may not use (11 atoms): 7 s on 4 vCPUs (AMD EPYC).", "r²SCAN single point, 26 runs: from 9 s (11 atoms, 630 k-points, light settings) to 3.2 min (22 atoms, 360 k-points, spin-polarised, light settings) on 4 vCPUs, summing to 15 min.", "r²SCAN single point, 6 runs (spin-polarised, light settings): from 3 s (22 atoms, 360 k-points) to 4 s (22 atoms, 400 k-points) on one H100 GPU, summing to 21 s.", "r²SCAN single point, 8 runs (spin-polarised): from 6 s (11 atoms, 800 k-points, light settings) to 18 s (22 atoms, 400 k-points, light settings) on 16 vCPUs, summing to 1.8 min.", "r²SCAN relaxation, 2 runs (spin-polarised, 6 steps): 9 s (11 atoms, 585 k-points) and 16 s (22 atoms, 220 k-points) on 16 vCPUs (AMD EPYC).", "r²SCAN relaxation, 3 runs (spin-polarised): from 4 s (11 atoms, 1,040 k-points, 4 steps) to 4 s (22 atoms, 210 k-points, 7 steps) on one H100 GPU, summing to 12 s.", "r²SCAN single point with band energies (11 atoms, 1,040 k-points, bands at 490 k-points, spin-polarised): 43 s on 16 vCPUs (Intel Xeon).", "Together these used 1.8 vCPU-hours and 33 s of an H100."]}}